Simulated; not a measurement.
{"formula": "MgFe3B2", "space_group": "P6_422", "property": "Bader charges", "method": {"name": "r²SCAN, with Bader's analysis of the density", "program": "our DFT code", "known_error": "In our tests on over 100 crystals, our DFT code's and VASP's mean charges of an element differed by 0.01 e in the median, and by about 0.3 e at most, in perchlorates, where our DFT code's match a calculation with all the electrons."}, "notes": ["Sites are numbered by element in the order of the structure's list, and are given only where an element's atoms differ by 0.05 e or more.", "A Bader charge is not an oxidation state: in a salt it's usually smaller, and in an alloy it also counts how the atoms share the space.", "Our own script averages the atoms' charges, and gives any maximum of the density on a bond between two like atoms of a non-metal or metalloid to those atoms.", "Electrons between the atoms, as in an electride, count as an atom's unless the density has a maximum there.", "The remaining notes are on the crystal's structure and ground state.", "r²SCAN puts the magnetic metals Cr, Fe and Co too low in energy beside many of their compounds, so one that has been made can seem unstable, most of all where that element is among its competing phases.", "r²SCAN can give a metal moments that are too large, or that the real one lacks, and can choose the wrong order."], "values": {"mean_charges_e": {"Mg": 1.61, "Fe": -0.03, "B": -0.76}, "charges_of_unlike_sites_e": {"Fe1": 0.06, "Fe2": -0.08}, "mean_basin_volumes_Å3": {"Mg": 5.4, "Fe": 12.8, "B": 9.4}}, "structure": {"cell": {"a": 4.934, "c": 8.881}, "sites": [["Mg", "3a", 0, 0, 0], ["Fe", "3d", 0.5, 0, 0.5], ["Fe", "6f", 0.5, 0, 0.2104], ["B", "6i", 0.395, 0.79, 0]], "relaxed_in": "r²SCAN", "starting_structure": "a guess, made by putting other elements into another crystal's structure, and relaxing or resizing it with learned potentials"}, "ground_state": {"method": "r²SCAN", "program": "our DFT code", "energy_above_hull_meV_per_atom": 63, "magnetic_order": "ferromagnetic"}, "run_times": {"this_property": ["Our DFT code, r²SCAN single point with Bader charges (18 atoms, 600 k-points, spin-polarised): 85 s on 16 vCPUs (Intel Xeon)."]}}